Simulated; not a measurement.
{"formula": "CsAgCl3", "space_group": "I4/mmm", "property": "Seebeck coefficient against doping and temperature", "of": {"carriers": "electrons"}, "method": {"name": "Boltzmann equation at a constant relaxation time, on r²SCAN's bands with spin–orbit coupling and without rVV10", "program": "The DFT code and BoltzTraP2 26.3.1", "known_error": "In our tests on six undoped semimetals at 300 K, it had the wrong sign in four, and missed the measured coefficients by 9 to 177 μV/K. In later tests with the DFT code on ScAs and WSi₂, whose bands overlap by over 1 eV, it had the right signs, and missed their small coefficients by up to 7 μV/K. Our only test on a doped crystal whose bands overlap by over 0.1 eV in r²SCAN was Cu₃SbSe₄, which is really a semiconductor, and there it missed measured coefficients by up to 340 μV/K."}, "notes": ["Each mass is that of one parabolic band with as many electrons and the same conductivity or Seebeck coefficient. Those are of the electrons alone, and count the undoped crystal's own among them.", "The values without an axis are for grains of all orientations side by side.", "While one sign of carrier conducts, the coefficient depends on how the relaxation time changes with energy, and not on its length. The second set of values has scattering in proportion to the density of states, which in doped crystals missed measurements by more, nearly always falling short, and sometimes had the wrong sign. Among undoped semimetals it had the measured sign in CoSi, NbP, NbAs, TaAs and ScAs, but on r²SCAN's bands not in Fe₂VAl.", "Doping only moves the Fermi level in the static crystal's bands, which is crude at 10²¹ per cm³. Phonon drag and polarons are left out, and whether the crystal can be so doped or so heated isn't calculated."], "caution": "Some of these results are doubtful; see the notes after them.", "values": {"net_doping_per_cm3": [1e+18, 1e+19, 1e+20, 1e+21], "seebeck_coefficient_microvolt_per_K": {"300 K": [-9, -9, -9, -12], "600 K": [-15, -15, -16, -15], "900 K": [-14, -14, -15, -14]}, "seebeck_coefficient_with_scattering_by_density_of_states_microvolt_per_K": {"300 K": [19, 19, 19, 12], "600 K": [30, 30, 31, 23], "900 K": [32, 32, 33, 32]}, "seebeck_coefficient_by_axis_microvolt_per_K": {"a": {"300 K": [-11, -11, -12, -12], "600 K": [-20, -20, -20, -16], "900 K": [-19, -19, -20, -15]}, "c": {"300 K": [2, 2, 1, -9], "600 K": [2, 2, 1, -12], "900 K": [3, 3, 2, -10]}}, "conductivity_over_relaxation_time_1e18_per_ohm_m_s": {"300 K": [96, 96, 98, 110], "600 K": [96, 96, 98, 110], "900 K": [97, 97, 98, 110]}, "conductivity_over_relaxation_time_by_axis_1e18_per_ohm_m_s": {"a": {"300 K": [110, 110, 120, 140], "600 K": [110, 110, 120, 140], "900 K": [110, 110, 120, 130]}, "c": {"300 K": [59, 59, 59, 62], "600 K": [61, 61, 61, 63], "900 K": [63, 63, 63, 65]}}, "undoped_seebeck_coefficient_microvolt_per_K": {"300 K": -9, "600 K": -15, "900 K": -14}, "undoped_seebeck_coefficient_with_scattering_by_density_of_states_microvolt_per_K": {"300 K": 18, "600 K": 30, "900 K": 32}, "undoped_seebeck_coefficient_by_axis_microvolt_per_K": {"a": {"300 K": -11, "600 K": -20, "900 K": -19}, "c": {"300 K": 2, "600 K": 2, "900 K": 3}}, "undoped_conductivity_over_relaxation_time_1e18_per_ohm_m_s": {"300 K": 96, "600 K": 96, "900 K": 97}, "undoped_conductivity_over_relaxation_time_by_axis_1e18_per_ohm_m_s": {"a": {"300 K": 110, "600 K": 110, "900 K": 110}, "c": {"300 K": 59, "600 K": 61, "900 K": 63}}, "undoped_carriers_of_each_sign_per_cm3": {"300 K": 6.5e+20, "600 K": 6.8e+20, "900 K": 7.4e+20}, "fermi_level_above_the_conduction_band_bottom_eV": {"300 K": [0.33, 0.33, 0.35, 0.45], "600 K": [0.32, 0.32, 0.33, 0.44], "900 K": [0.31, 0.31, 0.32, 0.43]}, "conductivity_mass_in_electron_masses": {"300 K": [0.36, 0.37, 0.38, 0.52], "600 K": [0.39, 0.39, 0.41, 0.55], "900 K": [0.44, 0.44, 0.46, 0.59]}, "seebeck_mass_in_electron_masses": {"300 K": [0.79, 0.79, 0.82, 1.1], "600 K": [0.83, 0.83, 0.85, 0.9], "900 K": [0.82, 0.82, 0.82, 0.78]}, "highest_power_factor_over_relaxation_time_1e10_W_per_m_K2_s": {"300 K": 1.7, "600 K": 3.0, "900 K": 2.8}, "doping_at_that_power_factor_per_cm3": {"300 K": 9e+20, "600 K": 6e+20, "900 K": 5e+20}, "seebeck_coefficient_at_that_power_factor_microvolt_per_K": {"300 K": -12, "600 K": -17, "900 K": -16}, "overlap_of_these_bands_eV": 0.88}, "structure": {"cell": {"a": 7.201, "c": 10.354}, "sites": [["Cs", "4d", 0, 0.5, 0.25], ["Ag", "2a", 0, 0, 0], ["Ag", "2b", 0, 0, 0.5], ["Cl", "4e", 0, 0, 0.2354], ["Cl", "8h", 0.2575, 0.2575, 0]], "relaxed_in": "r²SCAN+rVV10", "starting_structure": "a measured one from the Crystallography Open Database"}, "ground_state": {"method": "r²SCAN+rVV10", "program": "dft", "energy_above_hull_meV_per_atom": 0, "magnetic_order": "none"}, "notes_on_the_results": {"notes": ["The undoped crystal's own electrons and holes change the coefficient by 10 μV/K or more up to 10²¹ per cm³ at 300 K, up to 10²¹ at 600 K and up to 10²¹ at 900 K, and the second set's often at heavier doping and lower temperature too. Those values hang on the overlap, and on giving electrons and holes the same relaxation time. r²SCAN can close a real gap. HSE06 gives these bands no gap.", "The bands have an overlap of 0.88 eV, against an overlap of 0.88 eV without spin–orbit coupling. A narrow gap or an overlap can change much with the method, and these results with it.", "Within 0.3 eV of their bottom, the conduction bands have minima at the zone-boundary point k = (0.5, 0, 0.5) (4 valleys). Here k is in the reciprocal axes of the conventional cell. Valleys with a barrier of under 15 meV between them count as one.", "BoltzTraP2 interpolated the bands from 611 k-points that symmetry leaves distinct, and misses further points in and around the overlap by about 2 meV.", "If the real crystal has a gap, even HSE06 may leave it too narrow or closed, since the structure was relaxed without one, which can move the bonds that set it.", "The undoped values hang on the overlap, and the coefficient above all on the assumption that electrons and holes have the same relaxation time. At 300, 600 and 900 K the two sets disagree even in its sign, so the bands alone don't settle it.", "The highest power factor is sought among the dopings of 10¹⁷ to 10²¹ per cm³ that give the coefficient the carriers' own sign, and leave the Fermi level within 0.5 eV of the overlap. At 300, 600 and 900 K its coefficient is under 100 μV/K in size, so the carriers' own conduction of heat would leave a poor thermoelectric.", "The remaining notes are on the crystal's structure and ground state.", "Only estimates put some other structures of this formula higher, so one may still be lower. They rest on stored DFT results in the DFT code's r²SCAN, shifted by a fit to the scale of the DFT code's r²SCAN+rVV10. Only the shift depends on structures that a learned potential relaxed.", "By the formula's charges, there are holes on its Ag or its anions, which r²SCAN+rVV10 may spread too far. So the real crystal may have moments or a gap, as most other salts with such holes do in our calculations."]}, "run_times": {"this_property": ["r²SCAN single point, 2 runs (10 atoms): 8 s (75 k-points) and 22 s (7×7×7 k-mesh) on 4 vCPUs (AMD EPYC).", "r²SCAN single point with band energies (10 atoms, 200 k-points, bands at 94 k-points): 9 s on 16 vCPUs (AMD EPYC).", "r²SCAN+SOC single point with band energies, 4 runs (10 atoms, 200 k-points): from 13 s (bands at 18 k-points) to 50 s (bands at 258 k-points) on 16 vCPUs (AMD EPYC), summing to 2.2 min.", "BoltzTraP2, band interpolation and Boltzmann transport (10 atoms, 7 bands, 611 irreducible k-points): 9 s on 4 vCPUs (AMD EPYC).", "BoltzTraP2, band interpolation and search for valleys (10 atoms, 7 bands, 611 irreducible k-points): 7 s on 4 vCPUs (AMD EPYC).", "Together these used 40 vCPU-minutes."]}}